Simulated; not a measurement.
{"formula": "Ti6PtC4", "space_group": "Cmcm", "property": "electric field gradients and quadrupole couplings", "method": {"name": "r²SCAN", "program": "dft", "known_error": "These runs use's own PAW data, which differ from the ground state's."}, "notes": ["The gradients are for atoms at rest. Vzz is the tensor's principal value of largest size. A coupling is the size of eQVzz/h, for the isotope's tabulated quadrupole moment Q (Stone, IAEA, INDC(NDS)-0833, 2021). A site's number counts its element's sites in the structure's order.", "Spin–orbit coupling is left out, which can move the gradients at and beside Pt. In our tests it moved some heavy elements' by next to nothing, and Bi's in Bi₂Se₃ by over half.", "We haven't compared a gradient at Pt with measurement, so the known error doesn't cover it."], "caution": "Some of these results are doubtful; see the notes after them.", "values": {"sites": {"Ti1": {"Vzz_1e21_V_per_m2": -1.67, "asymmetry": 0.53, "isotope": "49Ti", "quadrupole_coupling_size_MHz": 9.99, "highest_NQR_line_MHz": 2.08}, "Ti2": {"Vzz_1e21_V_per_m2": -4.63, "asymmetry": 0.13, "isotope": "49Ti", "quadrupole_coupling_size_MHz": 27.6, "highest_NQR_line_MHz": 5.91}, "Ti3": {"Vzz_1e21_V_per_m2": 2.61, "asymmetry": 0.08, "isotope": "49Ti", "quadrupole_coupling_size_MHz": 15.6, "highest_NQR_line_MHz": 3.33}, "Ti4": {"Vzz_1e21_V_per_m2": 0.61, "asymmetry": 1.0, "isotope": "49Ti", "quadrupole_coupling_size_MHz": 3.66, "highest_NQR_line_MHz": 0.699}, "Pt": {"Vzz_1e21_V_per_m2": -28.0, "asymmetry": 0.63, "Vzz_axis": "along c"}, "C1": {"Vzz_1e21_V_per_m2": 0.46, "asymmetry": 0.29}, "C2": {"Vzz_1e21_V_per_m2": -0.76, "asymmetry": 0.25}}}, "structure": {"cell": {"a": 3.1, "b": 10.36, "c": 16.447}, "sites": [["Ti", "4a", 0, 0, 0], ["Ti", "4c", 0, 0.1474, 0.25], ["Ti", "8f", 0, 0.2759, 0.577], ["Ti", "8f", 0, 0.4615, 0.1479], ["Pt", "4c", 0, 0.8364, 0.25], ["C", "8f", 0, 0.0911, 0.121], ["C", "8f", 0, 0.3611, 0.0393]], "relaxed_in": "r²SCAN", "starting_structure": "a calculated one from the Alexandria database"}, "ground_state": {"method": "r²SCAN", "program": "dft", "energy_above_hull_meV_per_atom": 14, "magnetic_order": "none"}, "notes_on_the_results": {"notes": ["By Löwdin's projections in the DFT code, Pt's d orbitals hold 8.88 electrons, and dxy + dx²−y² − (dxz + dyz)/2 − dz² is −0.04, with z along the axis of Vzz. These counts move charge from anions to cations, so they compare only between sites with like neighbours, and to about 0.03 electron. A positive imbalance makes Vzz more positive, but uneven p orbitals, which aren't counted, often outweigh it.", "The gradient at Pt is what is left of large parts that cancel.", "At Ti1, Ti2, Ti3, Ti4, C1 and C2, a coarser mesh of k-points may change the gradient by up to a quarter, or by 0.04 × 10²¹ V/m² where it is small.", "Where the asymmetry is near 1, Vzz's sign and axis say little."]}, "run_times": {"this_property": ["r²SCAN single point with electric field gradients (22 atoms, 720 k-points): 68 s on 4 vCPUs (AMD EPYC).", "r²SCAN single point with electric field gradients on a coarser k-mesh as a check (22 atoms, 441 k-points): 2.9 min on 4 vCPUs (Intel Xeon).", "r²SCAN single point (22 atoms, 441 k-points): 31 s on 16 vCPUs (AMD EPYC).", "Together these used 24 vCPU-minutes."]}}